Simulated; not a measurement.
{"formula": "Zr3SnO8", "space_group": "P-43m", "property": "relaxed structure and formation energy", "method": {"name": "r²SCAN", "program": "dft", "known_error": "On oxides and halides in our tests, it missed measured formation enthalpies by 0.07 eV per atom and volumes by 1% on average. Its competing phases and elements may have used any of our builds. Put on one zero, their energies agreed within 0.13 meV per atom in nine of ten, but about one magnetic run in fifty ended in another state."}, "notes": ["A learned potential took the relaxation's first steps, and DFT finished it. No distortion of lower symmetry was looked for, except any that an order of spins or orbitals brings, so the crystal may be unstable against one.", "The values with spin–orbit coupling rest on a further run, with no atom moved. All the others leave it out.", "The hull is built from a list of measured and predicted phases of these elements, in the same method. Most of those were relaxed by a learned potential and then loosely by DFT, which in a few left the potential's cell as it was.", "In our tests the cohesive energies of 22 transition metals missed by 0.4 eV per atom on average, and a compound carries its elements' errors in proportion.", "A label such as O1 counts that element's sites, in the structure's order.", "The formation energy is relative to ω-Zr (lower in r²SCAN than its usual form), grey Sn and O₂ molecules.", "The gap in r²SCAN is typically 20 to 30% too narrow, by our tests."], "values": {"formation_energy_eV_per_atom": -3.225, "energy_above_hull_meV_per_atom": 48, "cohesive_energy_eV_per_atom": 6.81, "band_gap_eV": 4.63, "gap_is_direct": false, "least_direct_gap_eV": 4.68, "density_g_per_cm3": 6.41, "volume_Å3_per_atom": 11.24, "magnetic_order": "none", "formation_energy_with_spin_orbit_eV_per_atom": -3.224, "band_gap_with_spin_orbit_eV": 4.63, "least_direct_gap_with_spin_orbit_eV": 4.68, "dimensions_of_bonding": 3, "is_polar": false, "nearest_neighbours_Å": {"Sn–O": 1.97, "Zr–O": 2.13}, "neighbours": {"Zr": "8 O (4 at 2.13 and 4 at 2.32 Å)", "Sn": "8 O (4 at 1.97 and 4 at 2.57 Å) [SnO₄ tetrahedron]", "O1": "1 Sn at 1.97 Å and 3 Zr at 2.32 Å", "O2": "3 Zr at 2.13 Å and 1 Sn at 2.57 Å"}, "shortest_distances_of_other_pairs_Å": {"Zr–Zr": 3.63, "Zr–Sn": 3.63}, "lowest_mixture_of_other_formulas": [{"formula": "ZrO2", "space_group": "P2_1/c", "share_of_atoms": 0.75, "formation_energy_eV_per_atom": -3.742, "structure_is_from": "the Materials Project"}, {"formula": "SnO2", "space_group": "P4_2/mnm", "share_of_atoms": 0.25, "formation_energy_eV_per_atom": -1.869, "structure_is_from": "the Materials Project"}], "energy_above_that_mixture_meV_per_atom": 48}, "structure": {"cell": {"a": 5.128}, "sites": [["Zr", "3c", 0, 0.5, 0.5], ["Sn", "1a", 0, 0, 0], ["O", "4e", 0.2219, 0.2219, 0.2219], ["O", "4e", 0.711, 0.711, 0.711]], "relaxed_in": "r²SCAN", "before_relaxation": {"source": "a calculated one from the Alexandria database", "space_group": "P-43m", "cell": {"a": 5.19}, "sites": [["Zr", "3c", 0, 0.5, 0.5], ["Sn", "1a", 0, 0, 0], ["O", "4e", 0.2221, 0.2221, 0.2221], ["O", "4e", 0.7105, 0.7105, 0.7105]]}}, "notes_on_the_results": {"notes": ["Through its 8 O, Zr shares edges with 8 Zr and 4 Sn. Through its 8 O, Sn shares edges with 12 Zr.", "Another structure of this formula, one built by analogy with a form of Zr₃GeO₈, in space group I-42m, lies 6 meV per atom above the crystal.", "No moments survive from a start with parallel spins.", "The band gap is indirect, from a point near k = (0.5, 0.03, 0.03) to Γ. The least direct gap lies at Γ. Here k is in the reciprocal axes of the conventional cell."]}, "run_times": {"relaxation_and_ground_state": ["The learned potential PET-MAD, first guess at the structure, which DFT may not use (12 atoms): 11 s on 4 vCPUs (Intel Xeon).", "r²SCAN single point, 3 runs (12 atoms): from 8 s (5×5×5 k-mesh, spin-polarised) to 22 s (250 k-points) on 4 vCPUs, summing to 38 s.", "r²SCAN relaxation (12 atoms, 5×5×5 k-mesh, 5 steps): 17 s on 4 vCPUs (Intel Xeon Platinum 8259CL).", "r²SCAN single point with band energies, 2 runs (12 atoms, 5×5×5 k-mesh): 4 s (bands at 13 k-points) and 7 s (bands at 36 k-points) on 4 vCPUs (AMD EPYC 9R45).", "r²SCAN+SOC single point with band energies (12 atoms, 54 k-points, bands at 8 k-points): 17 s on 4 vCPUs (Intel Xeon 6975P-C).", "Together these used 6.3 vCPU-minutes."]}}